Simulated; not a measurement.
{"reaction": "[Sr(H₂O)₉]²⁺ + NO₃⁻ ⇌ [Sr(NO₃)(H₂O)₈]⁺ + H₂O", "what": "Binding of NO₃⁻, to give Sr(II) with 1 × nitrate, at a net charge of +1", "ligand": {"name": "nitrate", "as_a_neutral_molecule": "HNO₃", "SMILES_without_its_movable_protons,_and_with_its_donors_numbered": "[O-:1][N+]([O-:2])=[O:3]"}, "about": "An equilibrium in water at 25 °C and infinite dilution, of the sort that decides what wet etches, cleans and polishes dissolve and keep in solution. A complex here has one central atom, and is given in its lowest form found, with whatever number of bound waters that has. Ions and ligands are crossed to fill series, so many of these species would really precipitate, polymerise or react further, or form too slowly to be seen, and none of that is considered.", "series": ["Binding of NO₃⁻, to give M(II) with 1 × nitrate, at a net charge of +1", "Binding of L, with a charge of −1, to give Sr(II) with 1 × L, at a net charge of +1", "Binding of NO₃⁻, to give Sr(II) with n × nitrate, at a net charge of +2 − n"], "method": {"solvent": "There are two models of the water, both inside a continuum. The fuller one gives each solute 12 explicit outer waters, beyond any that are bound to its centre. The other has no outer waters. The continuum has no hydrogen bonds, and hydrates small or highly charged ions too weakly, so without outer waters a reaction that neutralises charge is often too favourable by many powers of ten.", "structures": "The learned potential OrbMol-v2, with a cheap continuum and corrections from DFT, searched the number of bound waters, the donors, the protons' places, the shape and the conformation. The lowest forms were then relaxed in B3LYP-D4 by PySCF, in C-PCM water with SMD's radii, with def2-SVP on H to F, def2-TZVP on heavier atoms (less the main groups' f functions), and diffuse functions on N, chalcogens and halogens. They were ranked by their free energy in ωB97M-V, the main method, less 8 kJ/mol for each bound water, which is our estimate of its gain from outer waters. The lowest was given outer waters, as were any close second and any likely form with one or two more bound waters, which may last only among outer ones. The lowest of those was then taken, by that method and the potential's vibrations, or by DFT's own where those were in doubt. It's used in every method. The model with no outer waters uses the form from which that cluster was begun, which needn't be its own lowest. Except under its clusters, a species is described below as it is with no outer waters.", "outer_waters": "The learned potential searched about 250 arrangements of the outer waters on that form, and B3LYP-D4 relaxed the whole of the likeliest cluster in which the solute keeps its protons and ligands. Its vibrations are from one-sided differences of DFT's forces, less the potential's estimate of their anharmonic error. A solute X has the chemical potential of X(H₂O)₁₂, less that of (H₂O)₁₂ at a twelfth of the liquid's concentration. One minimum so stands for the liquid's many arrangements. Bound waters may come off as it relaxes, which leaves more than 12 outer ones, and those further ones are subtracted at water's own chemical potential. The solute's conformation isn't searched again among the waters, so it may keep an inner hydrogen bond that they would really open. A free ligand, or an ion with only water's ligands, usually has the mean of two or three independent searches. Any CCSD(T) value with outer waters is ωB97M-V's, plus what CCSD(T) changes in the reaction without them, in which each proton is for this counted as H₃O⁺ less H₂O. There is none if a species has another form among the waters.", "free_energies": "All methods share the terms for nuclear motion: a rigid rotor with B3LYP-D4's unscaled harmonic vibrations, from differences of its forces, with Grimme's free-rotor entropy for modes under about 100 cm⁻¹. Small imaginary wavenumbers, which waters' nearly free turns often give, count as real. The terms include the spin's multiplicity and the symmetry number, which for a complex and its clusters is that of its donors on the nearest ideal polyhedron, halved if it's chiral and its ligand isn't. A linear complex has the whole molecule's, if that is larger. Other forms, conformers and orbital degeneracy aren't counted. Solutes are at 1 mol/L, and water is the pure liquid.", "energies": "Final energies are single points by PySCF, in the def2-TZVPD basis with density fitting, in SMD's continuum of water at 25 °C, with SMD18's radii for Br and I and at least 2 Å for each metal. Elements past Kr have def2's scalar-relativistic core potentials, and there is no other relativity, no spin–orbit coupling and no counterpoise correction. The second continuum is C-PCM, with 1.2 times the van der Waals radii (1.32 Å for H, and at least 2.4 Å for metals) and no surface tensions. The values in a vacuum are on the same structures. There most ions with two or more negative charges don't bind their last electrons, which only the basis holds in.", "water": "With outer waters, a water molecule's chemical potential is the step from (H₂O)₁₂ to (H₂O)₁₃, by the means of about 16 searches of each. Without them, it's that of one molecule in the continuum, at 55.34 mol/L.", "properties": "Charges, spins and Wiberg's bond orders are of ωB97M-V's orbitals in SMD, in intrinsic atomic orbitals that are built on the free atoms' Hartree–Fock orbitals. The frontier levels are that calculation's too, where the lowest empty one is often a diffuse state, and the dipole is about the centre of mass.", "tests": "Of 464 species that were searched again with twice the starts, 13 came out over 14 kJ/mol lower with outer waters, which is 2.5 powers of ten in a constant, and 13 as much higher. The largest fall was 25 kJ/mol. Of 925 searches of outer waters on ions that had several, 1 ended over 25 kJ/mol above their middle one, or the lower of two. Such a stray is left out, but wouldn't be noticed in a complex with a ligand, which nearly always has only one. In 189 reactions with no outer waters, ωB97M-V/def2-QZVPPD was 2.9 kJ/mol from the main method on average (4.2% of their free energies' mean size). In 189 reactions with no outer waters, ωB97M-V by Psi4 was 0.9 kJ/mol from the main method on average (1.3% of their free energies' mean size).", "runs": "The runs below include those on rival forms, whose warnings needn't apply to the forms that are used."}, "results": [{"model": "with 12 outer waters", "equation": "[Sr(H₂O)₉]²⁺ + NO₃⁻ ⇌ [Sr(NO₃)(H₂O)₈]⁺ + H₂O", "known_error": "Against 553 binding constants that were measured, or follow from measured constants, ωB97M-V's values with 12 outer waters were 2.5 powers of ten off on average (50% of their mean size), with a mean error of +1.8. The other methods' average misses were: PBE0-D3(BJ) 3.3, r²SCAN-D4 2.9, CCSD(T) 2.5 (on 131). Between like-charged cases that differ only in the ion or the ligand, the 2741 changes were off by 67% of their measured mean size, and 92% of the 1754 of a power of ten or more had the right sign. Within one oxidation state, the 2708 changes were off by 67% of their measured mean size, and 92% of the 1736 of a power of ten or more had the right sign. The check of ωB97M-V, whose marks were 2 powers of ten, 50% and 85%, was missed. For the 270 with a ligand that we class, like this one, as binding by one donor, the mean error was +0.3, with a standard deviation of 1.9. For the 137 with this case's charges, the mean error was +1.3, with a standard deviation of 2.0. For the 11 with this ion, the mean error was +0.3, with a standard deviation of 3.9. For the 27 with this ligand, the mean error was +0.6, with a standard deviation of 1.5.", "scatter": "Independent searches of one solute's outer waters scatter by about 6 kJ/mol, which here is a standard deviation of about 1.4 in the value.", "log₁₀ K of binding": {"ωB97M-V": 0.8, "PBE0-D3(BJ)": 1.6, "r²SCAN-D4": 1.5}, "agreement": "The 3 methods agree in sign, and span 0.8. They share the structures and the model of the water, whose errors aren't in that spread."}, {"model": "with no outer waters", "equation": "[Sr(H₂O)₉]²⁺ + NO₃⁻ ⇌ [Sr(NO₃)(H₂O)₈]⁺ + H₂O", "known_error": "Against 553 binding constants that were measured, or follow from measured constants, ωB97M-V's values with no outer waters were 9.3 powers of ten off on average (185% of their mean size), with a mean error of +9.3. The other methods' average misses were: PBE0-D3(BJ) 10.0, r²SCAN-D4 10.1, LC-ωPBE-D3(BJ) 10.4, CCSD(T) 9.1 (on 188). Between like-charged cases that differ only in the ion or the ligand, the 2741 changes were off by 121% of their measured mean size, and 93% of the 1754 of a power of ten or more had the right sign. Within one oxidation state, the 2708 changes were off by 120% of their measured mean size, and 93% of the 1736 of a power of ten or more had the right sign. The check of ωB97M-V, whose marks were 2 powers of ten, 50% and 85%, was missed. For the 270 with a ligand that we class, like this one, as binding by one donor, the mean error was +6.9, with a standard deviation of 5.1. For the 137 with this case's charges, the mean error was +7.7, with a standard deviation of 4.2. For the 11 with this ion, the mean error was +4.6, with a standard deviation of 4.9. For the 27 with this ligand, the mean error was +2.0, with a standard deviation of 1.7.", "log₁₀ K of binding": {"ωB97M-V": 0.0, "PBE0-D3(BJ)": -0.1, "r²SCAN-D4": 0.3, "LC-ωPBE-D3(BJ)": -0.7}, "agreement": "The 4 methods differ in sign, and span 1.0. They share the structures and the model of the water, whose errors aren't in that spread.", "in_another_continuum": {"ωB97M-V in C-PCM": 0.3}}], "free_energy's_parts_kJ_per_mol": {"ωB97M-V energy in a vacuum": -677.4, "ωB97M-V SMD solvation": 648.6, "B3LYP-D4 nuclear motion, with spin and symmetry": 28.8, "total with no outer waters": 0.0, "ωB97M-V change to the model with outer waters": -4.4, "total with 12 outer waters": -4.5}, "species": [{"species": "[Sr(H₂O)₉]²⁺", "spin": "singlet", "coordination_number": 9, "shape": "tricapped trigonal prismatic", "bonds_to_the_centre": [{"donor": "H₂O", "B3LYP-D4_lengths_Å": [2.649, 2.651, 2.651, 2.652, 2.655, 2.657, 2.689, 2.695, 2.705], "ωB97M-V_bond_orders": [0.05, 0.05, 0.05, 0.05, 0.05, 0.05, 0.04, 0.04, 0.04]}], "ωB97M-V_charges_e": {"Sr": 1.78, "H₂O, on average": 0.02}, "most_positive_proton": {"on": "O", "ωB97M-V_charge_e": 0.421, "B3LYP-D4_bond_length_Å": 0.969}, "ωB97M-V_levels_eV": {"highest filled": -11.911, "lowest empty": 0.243}, "ωB97M-V_dipole_D": 2.16, "ωB97M-V_SMD_solvation_energy_kJ_per_mol": -810.6, "B3LYP-D4_zero_point_energy_kJ_per_mol": 547.8, "B3LYP-D4_symmetric_stretch_of_the_bonds_to_the_centre_cm⁻¹": 219, "symmetry_number": 6, "searched": {"relaxations by the learned potential": 264, "constitutions ranked by DFT": 10, "forms that DFT began to relax": 6}, "other_forms": [{"form": "[Sr(H₂O)₈]²⁺", "spin": "singlet", "shape": "square antiprismatic", "donors": {"H₂O": 8}, "free_energy_above_it_with_no_outer_waters_kJ_per_mol": {"ωB97M-V": 1.1, "PBE0-D3(BJ)": -2.7, "r²SCAN-D4": 2.9, "LC-ωPBE-D3(BJ)": -4.3}}, {"form": "[Sr(H₂O)₇]²⁺", "spin": "singlet", "shape": "capped trigonal prismatic", "donors": {"H₂O": 7}, "free_energy_above_it_with_no_outer_waters_kJ_per_mol": {"ωB97M-V": 0.8, "PBE0-D3(BJ)": -6.0, "r²SCAN-D4": 3.9, "LC-ωPBE-D3(BJ)": -8.9}}], "forms_compared_with_outer_waters": {"about": "Each is from its own search, and as DFT left it. Their free energies are by ωB97M-V and the learned potential's vibrations, and are unsure by about 10 kJ/mol. ", "forms": [{"form": "[Sr(H₂O)₉]²⁺", "spin": "singlet", "shape": "capped square antiprismatic", "donors": {"H₂O": 9}, "free_energy_kJ_per_mol": 0}, {"form": "[Sr(H₂O)₇]²⁺", "spin": "singlet", "shape": "capped trigonal prismatic", "donors": {"H₂O": 7}, "free_energy_kJ_per_mol": 7}]}, "its_clusters_with_outer_waters": [{"hydrogen_bonds_given_to_the_outer_waters": 16, "hydrogen_bonds_taken_from_them": 8, "ωB97M-V_charge_on_them_e": 0.35, "B3LYP-D4_bonds_to_the_centre_Å": {"H₂O": [2.667, 2.672, 2.692, 2.709, 2.725, 2.726, 2.738, 2.742, 2.793]}, "ωB97M-V_chemical_potential_less_that_with_no_outer_waters_kJ_per_mol": 20.3}, {"hydrogen_bonds_given_to_the_outer_waters": 15, "hydrogen_bonds_taken_from_them": 6, "ωB97M-V_charge_on_them_e": 0.44, "B3LYP-D4_bonds_to_the_centre_Å": {"H₂O": [2.648, 2.669, 2.695, 2.701, 2.701, 2.717, 2.749, 2.789, 2.792]}, "ωB97M-V_chemical_potential_less_that_with_no_outer_waters_kJ_per_mol": 24.8}]}, {"species": "NO₃⁻", "spin": "singlet", "ωB97M-V_most_negative_donor's_charge_e": -0.6, "ωB97M-V_levels_eV": {"highest filled": -9.76, "lowest empty": 1.329}, "ωB97M-V_dipole_D": 0.0, "ωB97M-V_SMD_solvation_energy_kJ_per_mol": -255.6, "B3LYP-D4_zero_point_energy_kJ_per_mol": 36.6, "symmetry_number": 6, "searched": {"relaxations by the learned potential": 132, "constitutions ranked by DFT": 1, "forms that DFT began to relax": 1}, "its_clusters_with_outer_waters": [{"hydrogen_bonds_given_to_the_outer_waters": 0, "hydrogen_bonds_taken_from_them": 5, "ωB97M-V_charge_on_them_e": -0.22, "ωB97M-V_chemical_potential_less_that_with_no_outer_waters_kJ_per_mol": 8.0}, {"hydrogen_bonds_given_to_the_outer_waters": 0, "hydrogen_bonds_taken_from_them": 5, "ωB97M-V_charge_on_them_e": -0.22, "ωB97M-V_chemical_potential_less_that_with_no_outer_waters_kJ_per_mol": 6.3}, {"hydrogen_bonds_given_to_the_outer_waters": 0, "hydrogen_bonds_taken_from_them": 6, "ωB97M-V_charge_on_them_e": -0.24, "ωB97M-V_chemical_potential_less_that_with_no_outer_waters_kJ_per_mol": 8.5}]}, {"species": "[Sr(NO₃)(H₂O)₈]⁺", "spin": "singlet", "coordination_number": 9, "shape": "capped square antiprismatic", "bonds_to_the_centre": [{"donor": "O of NO₃", "B3LYP-D4_lengths_Å": [2.745], "ωB97M-V_bond_orders": [0.05]}, {"donor": "H₂O", "B3LYP-D4_lengths_Å": [2.636, 2.64, 2.646, 2.659, 2.671, 2.684, 2.69, 2.692], "ωB97M-V_bond_orders": [0.05, 0.05, 0.05, 0.05, 0.04, 0.04, 0.04, 0.04]}], "ωB97M-V_charges_e": {"Sr": 1.77, "NO₃": -0.88, "H₂O, on average": 0.01}, "most_positive_proton": {"on": "O", "ωB97M-V_charge_e": 0.423, "B3LYP-D4_bond_length_Å": 0.97}, "ωB97M-V_levels_eV": {"highest filled": -10.28, "lowest empty": 0.339}, "ωB97M-V_dipole_D": 21.84, "ωB97M-V_SMD_solvation_energy_kJ_per_mol": -386.8, "B3LYP-D4_zero_point_energy_kJ_per_mol": 536.2, "symmetry_number": 1, "searched": {"relaxations by the learned potential": 528, "constitutions ranked by DFT": 40, "forms that DFT began to relax": 16}, "other_forms": [{"form": "[Sr(NO₃)(H₂O)₇]⁺", "spin": "singlet", "shape": "tricapped trigonal prismatic", "donors": {"O of NO₃": 2, "H₂O": 7}, "free_energy_above_it_with_no_outer_waters_kJ_per_mol": {"ωB97M-V": -15.8, "PBE0-D3(BJ)": -14.8, "r²SCAN-D4": -13.1, "LC-ωPBE-D3(BJ)": -20.1}}, {"form": "[Sr(NO₃)(H₂O)₆]⁺", "spin": "singlet", "shape": "dodecahedral", "donors": {"O of NO₃": 2, "H₂O": 6}, "free_energy_above_it_with_no_outer_waters_kJ_per_mol": {"ωB97M-V": -13.2, "PBE0-D3(BJ)": -16.6, "r²SCAN-D4": -9.3, "LC-ωPBE-D3(BJ)": -22.6}}], "B3LYP-D4_harmonic_wavenumbers_cm⁻¹": "1i 31 42 50 56 60 66 68 75 77 88 90 92 96 104 112 114 126 130 132 134 141 150 162 166 166 171 177 188 198 201 207 211 216 223 228 236 261 275 283 319 343 349 356 360 362 387 413 418 567 714 738 754 836 1111 1345 1427 1565 1568 1573 1574 1575 1586 1587 1610 3614 3646 3760 3770 3771 3771 3771 3772 3822 3822 3840 3848 3849 3850 3850 3850", "B3LYP-D4_atoms_Å": "Sr 0.000 0.000 0.000; O 2.185 -0.078 1.661; N 3.191 0.656 1.814; O 3.937 0.502 2.792; O 3.438 1.553 0.962; O 0.812 2.515 0.289; O -2.058 1.731 -0.064; O 0.640 -2.118 -1.495; O -0.665 0.521 -2.501; O -0.847 0.580 2.439; O 2.279 0.381 -1.367; O 0.221 -2.137 1.623; O -2.205 -1.433 -0.169; H 1.754 2.477 0.543; H 0.388 3.068 0.962; H -2.931 1.391 -0.313; H -1.964 2.557 -0.563; H 1.577 -2.162 -1.740; H 0.417 -3.015 -1.202; H -0.508 -0.154 -3.180; H -1.541 0.883 -2.705; H -0.931 -0.129 3.094; H -1.680 1.073 2.494; H 2.856 0.878 -0.754; H 2.239 0.921 -2.171; H 1.067 -2.065 2.094; H 0.244 -3.012 1.208; H -2.876 -1.256 -0.846; H -2.710 -1.661 0.627", "forms_compared_with_outer_waters": {"about": "Each is from its own search, and as DFT left it. Their free energies are by ωB97M-V and the learned potential's vibrations, and are unsure by about 10 kJ/mol. ", "forms": [{"form": "[Sr(NO₃)(H₂O)₈]⁺", "spin": "singlet", "shape": "capped square antiprismatic", "donors": {"O of NO₃": 1, "H₂O": 8}, "free_energy_kJ_per_mol": 0}, {"form": "[Sr(NO₃)(H₂O)₇]⁺", "spin": "singlet", "shape": "capped square antiprismatic", "donors": {"O of NO₃": 2, "H₂O": 7}, "free_energy_kJ_per_mol": 2}]}, "its_clusters_with_outer_waters": [{"hydrogen_bonds_given_to_the_outer_waters": 13, "hydrogen_bonds_taken_from_them": 7, "ωB97M-V_charge_on_them_e": 0.3, "B3LYP-D4_bonds_to_the_centre_Å": {"O of NO₃": [2.711], "H₂O": [2.627, 2.666, 2.668, 2.711, 2.712, 2.717, 2.732, 2.894]}, "ωB97M-V_chemical_potential_less_that_with_no_outer_waters_kJ_per_mol": 16.7}], "the_first_cluster's_B3LYP-D4_atoms_Å": "Sr 0.000 0.000 0.000; O 1.656 -0.084 2.144; N 2.846 0.286 2.276; O 3.715 -0.545 2.628; O 3.166 1.472 2.061; O 0.889 2.468 0.682; O -1.862 1.841 -0.728; O 0.757 -2.106 -1.836; O -0.251 0.227 -2.711; O -1.478 0.524 2.158; O 2.475 0.316 -0.821; O 0.078 -2.404 1.252; O -2.185 -1.379 -0.656; H 1.780 2.278 1.041; H 0.379 2.763 1.477; H -2.260 1.579 -1.589; H -1.425 2.708 -0.898; H 1.692 -2.316 -1.621; H 0.238 -2.906 -1.626; H 0.020 -0.713 -2.777; H -1.193 0.282 -2.968; H -1.604 -0.290 2.696; H -2.382 0.784 1.885; H 2.929 -0.543 -0.946; H 2.488 0.767 -1.694; H 1.000 -2.670 1.477; H -0.263 -3.107 0.659; H -2.646 -1.046 -1.440; H -2.874 -1.423 0.052; O -0.504 2.935 2.995; H -0.914 2.049 2.846; H -1.243 3.562 2.972; O -5.179 0.261 -1.469; H -4.854 0.616 -0.615; H -5.333 -0.696 -1.293; O 2.002 1.708 -3.185; H 2.436 1.432 -4.006; H 1.132 1.246 -3.184; O -4.011 -1.493 1.397; H -3.364 -1.725 2.100; H -4.102 -0.519 1.415; O -5.542 -2.416 -0.722; H -4.998 -2.268 0.083; H -5.026 -3.036 -1.261; O -0.256 4.026 -1.221; H 0.339 3.603 -0.558; H -0.480 4.891 -0.845; O 2.760 -2.988 1.684; H 3.134 -2.213 2.163; H 3.098 -3.775 2.137; O -1.863 -2.013 3.099; H -1.099 -2.290 2.532; H -1.733 -2.422 3.967; O -3.913 1.308 0.910; H -4.350 2.076 1.307; H -3.202 1.665 0.312; O -1.120 -3.877 -0.792; H -1.674 -4.660 -0.924; H -1.714 -3.090 -0.837; O 3.339 -2.344 -0.917; H 4.115 -2.787 -1.288; H 3.238 -2.679 0.007; O -3.017 0.761 -3.016; H -3.863 0.552 -2.534; H -3.273 1.300 -3.779"}], "run_times": ["a search by a learned potential (OrbMol-v2, with a cheap continuum), with single points by B3LYP-D4 in C-PCM water in PySCF, 4 runs (3 to 29 atoms): 18 to 431 s each on 8 vCPUs (AMD EPYC, Intel Xeon).", "relaxation of the likeliest forms by B3LYP-D4 in C-PCM water, in PySCF, 3 runs (26 to 28 atoms): 1,068 to 1,306 s each on 8 vCPUs (AMD EPYC).", "a search by a learned potential (OrbMol-v2, with a cheap continuum), with single points and forces by B3LYP-D4 in C-PCM water in PySCF, 3 runs (28 to 29 atoms): 364 to 979 s each on 8 vCPUs (AMD EPYC).", "relaxation of the likeliest forms by B3LYP-D4 in C-PCM water, in PySCF, 2 runs (3 to 4 atoms): 17 to 21 s each on 4 vCPUs (AMD EPYC).", "vibrations by B3LYP-D4 in C-PCM water, in PySCF, 2 runs (3 to 4 atoms): 5 to 14 s each on 4 vCPUs (AMD EPYC, Intel Xeon).", "def2-TZVPD single points in PySCF, in four functionals in SMD water, and in ωB97M-V also in C-PCM and a vacuum, 12 runs (3 to 28 atoms): 11 to 1,260 s each on 4 vCPUs (AMD EPYC, Intel Xeon).", "vibrations by B3LYP-D4 in C-PCM water, in PySCF, 6 runs (22 to 29 atoms): 413 to 1,145 s each on 16 vCPUs (AMD EPYC, Intel Xeon).", "a search of outer waters by a learned potential (OrbMol-v2, with a cheap continuum), 9 runs (40 to 65 atoms): 620 to 1,968 s each on 32 vCPUs (AMD EPYC).", "relaxation with outer waters by B3LYP-D4 in C-PCM water, in PySCF, 7 runs (40 to 64 atoms): 320 to 979 s each on 16 vCPUs (AMD EPYC, Intel Xeon).", "def2-TZVPD single points in PySCF, in three functionals in SMD water, 4 runs (62 to 65 atoms): 872 to 1,129 s each on 32 vCPUs (AMD EPYC, Intel Xeon).", "def2-TZVPD single points in PySCF, in three functionals in SMD water, 2 runs (58 atoms): 1,025 to 1,082 s each on 16 vCPUs (AMD EPYC).", "vibrations with outer waters by B3LYP-D4 in C-PCM water, in PySCF, 13 runs (40 to 65 atoms): 1,091 to 3,189 s each on 32 vCPUs (AMD EPYC, Intel Xeon).", "def2-TZVPD single points in PySCF, in three functionals in SMD water, 3 runs (40 atoms): 1,095 to 1,129 s each on 8 vCPUs (Intel Xeon).", "relaxation of the likeliest forms by B3LYP-D4 in C-PCM water, in PySCF (29 atoms): 690 s on 16 vCPUs (AMD EPYC).", "def2-TZVPD single points in PySCF, in four functionals in SMD water, and in ωB97M-V also in C-PCM and a vacuum, 2 runs (29 atoms): 633 to 753 s each on 8 vCPUs (AMD EPYC).", "relaxation with outer waters by B3LYP-D4 in C-PCM water, in PySCF, 2 runs (62 to 65 atoms): 1,060 to 1,454 s each on 32 vCPUs (AMD EPYC)."]}